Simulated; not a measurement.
{"formula": "Bi12SiO20", "space_group": "I23", "property": "point defect", "of": {"defect": "interstitial O"}, "method": {"name": "DD-RSH-CAM supercell at one k-point, with the atoms held where r²SCAN left them after a search in PBEsol, and corrected for its size", "program": "VASP 6.6.1, with our DFT code for the band gap and the permittivities, and pydefect 0.10.1 for the correction", "known_error": "This sort of defect wasn't checked systematically, but donors' levels deeper than 0.1 eV were 0.4 eV from measured ones on average, and anion vacancies' 0.2 eV."}, "notes": ["VASP then ran DD-RSH-CAM on six of the defect's structures and on the perfect cell, with the atoms held. Those are the states that were stable in r²SCAN or might become so, and the hybrid hasn't tested any other charge. The valence-band top is the perfect cell's highest level, moved by r²SCAN's step from its k-point to the true top, and the gap of 4.3 eV is DD-RSH-CAM's by our DFT code. These values leave out spin–orbit coupling, which narrows the ground state's gap by 0.35 eV. DD-RSH-CAM's share of exact exchange falls from 100% at short range to 18% at long range, which is the inverse of the crystal's electronic permittivity, and is half way between at 0.4 Å.", "Each charge's spin was chosen in PBEsol, at a k-point that splits degenerate levels, so a higher one may be the true one. Only its likeliest places were calculated, so a lower one may have been missed. Only the nearest neighbours are listed, so longer bonds may be left out.", "In our tests on nine oxides of Zn, Cd or main-group metals, DD-RSH-CAM's gap was always wider than the measured one, by 0.7 eV on average. So this gap may be too wide, and levels may lie nearer one edge or both than is given.", "The remaining notes are on the crystal's structure and ground state.", "With spin–orbit coupling a gap in r²SCAN is usually too narrow, so it needn't be nearer the real one than the gap without."], "caution": "Some of these results are doubtful; see the notes after them.", "structure": {"cell": {"a": 10.147}, "sites": [["Bi", "24f", 0.0162, 0.1759, 0.3178], ["Si", "2a", 0, 0, 0], ["O", "8c", 0.1972, 0.1972, 0.1972], ["O", "8c", 0.4061, 0.4061, 0.4061], ["O", "24f", 0.0136, 0.3667, 0.7503]], "relaxed_in": "r²SCAN", "starting_structure": "a measured one from the Crystallography Open Database"}, "values": {"host_band_gap_eV": 4.27, "stable_charges": [2, 0, -1, -2], "transition_levels": [{"charges": "+2/0", "above_valence_band_eV": 1.24, "below_conduction_band_eV": 3.03}, {"charges": "0/-1", "above_valence_band_eV": 2.01, "below_conduction_band_eV": 2.26}, {"charges": "-1/-2", "above_valence_band_eV": 2.28, "below_conduction_band_eV": 1.99}]}, "ground_state": {"method": "r²SCAN", "program": "our DFT code", "energy_above_hull_meV_per_atom": 0, "magnetic_order": "none"}, "notes_on_the_results": {"notes": ["Charges from +2 to −2 were calculated, in a supercell of 66 atoms whose images lie 10.1 Å apart. There, at one mean-value k-point, away from Γ, VASP relaxed 14 defect structures with PBEsol, and then, with r²SCAN, the best at each charge that the defect held. A relaxation stops, often at its first step in the second functional, once it is predicted to gain under 4 meV more in the first or 8 meV in the second, and that gain is counted. One that runs out of steps may have up to 50 meV left. The size correction (after Kumagai and Oba) uses a static permittivity of 42.", "As the Fermi level rises through the gap, the defect's charge goes from +2 to 0, then −1, then −2. (+2/0) lies 1.24 eV above the valence-band top and 3.03 eV below the conduction-band bottom. It takes more than one electron at once (negative U), and there the charge +1 lies 0.48 eV higher. (0/−1) lies 2.01 eV above the valence-band top and 2.26 eV below the conduction-band bottom. (−1/−2) lies 2.28 eV above the valence-band top and 1.99 eV below the conduction-band bottom.", "Counting from the valence-band top, the study from r²SCAN's energies, in HSE06's gap of 3.6 eV, has (+2/0) at 0.93 eV; (0/−2) at 1.44 eV. That puts (+2/0) 2.68 eV and (0/−2) 2.17 eV below HSE06's conduction-band bottom.", "At a charge of −2, it has 4 Bi at 2.40 Å and 5 O at 2.92 Å. At a charge of −1, with one unpaired electron and 83% of the atoms' spin on one O, it has 4 Bi at 2.51 Å and 8 O at 2.86 to 2.92 Å. At a charge of 0, it has 1 O at 1.47 Å. At a charge of +2, it has 2 Bi at 2.08 Å.", "At a charge of 0, DD-RSH-CAM leaves a force of 1.9 eV/Å, net of any in the perfect cell, on an atom, so that state might gain up to some tenths of an eV by relaxing.", "The remaining notes are on the crystal's structure and ground state.", "The ground state's band edges weren't searched for again with spin–orbit coupling, so its gap with that may be too wide.", "Without spin–orbit coupling, a wide gap in r²SCAN of an oxide of Bi is typically within about 10% of the measured edge of absorption."]}, "run_times": {"this_property": ["Our DFT code, r²SCAN DFPT permittivity and Born charges with their ground state (33 atoms, 3×3×3 k-mesh, further k-points of its own for the field's response): 54 s on 16 vCPUs (AMD EPYC).", "Our DFT code, RPA@r²SCAN dielectric matrix at one q-point with its ground state (33 atoms, 1 k-point, 2,179 empty bands, 100 eV screening cutoff): 66 s on 16 vCPUs (AMD EPYC).", "Our DFT code, DD-RSH-CAM single point (33 atoms, 3×3×3 k-mesh): 83 s on 16 vCPUs (AMD EPYC).", "Our DFT code, DD-RSH-CAM's screened stand-in single point with band energies (33 atoms, 3×3×3 k-mesh, bands at 2 k-points): 2.9 min on 16 vCPUs (AMD EPYC).", "Our DFT code, r²SCAN single point (33 atoms, 5×5×5 k-mesh): 23 s on 16 vCPUs (AMD EPYC).", "Our DFT code, HSE06 single point with band energies (33 atoms, 3×3×3 k-mesh, bands at 2 k-points): 2.2 min on 16 vCPUs (AMD EPYC).", "Our DFT code, r²SCAN single point with band energies (33 atoms, 32 k-points, bands at 4 k-points): 27 s on 4 vCPUs (AMD EPYC).", "Our DFT code, r²SCAN DFPT Γ-point phonons, permittivity and Born charges with their ground state (33 atoms, 3×3×3 k-mesh, further k-points of its own for the field's response): 2.7 min on 16 vCPUs (AMD EPYC).", "pydefect, finite-size charge corrections, 28 runs: 2 to 5 s each on 4 vCPUs, summing to 73 s.", "Its runs, timed or not, include those on the perfect crystal, and the semilocal search for the defect's structures."]}}